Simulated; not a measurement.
{"formula": "BaZnO2", "space_group": "Pna2_1", "property": "electric field gradients and quadrupole couplings", "method": {"name": "r²SCAN", "program": "dft", "known_error": "In our tests on 74 crystals, 83 quadrupole couplings of various elements lay typically 10% from the measured ones, and within 25% four times in five, though small ones can be far off."}, "notes": ["The gradients are for atoms at rest. Vzz is the tensor's principal value of largest size. A coupling is the size of eQVzz/h, for the isotope's tabulated quadrupole moment Q (Stone, IAEA, INDC(NDS)-0833, 2021). A site's number counts its element's sites in the structure's order.", "The remaining notes are on the crystal's structure and ground state.", "The gap in r²SCAN is typically 20 to 30% too narrow, by our tests."], "caution": "The crystal's structure or ground state is in some doubt; see the notes after the results.", "values": {"sites": {"Ba": {"Vzz_1e21_V_per_m2": -7.91, "asymmetry": 0.61, "isotope": "137Ba", "quadrupole_coupling_size_MHz": 45.1, "highest_NQR_line_MHz": 23.9}, "Zn": {"Vzz_1e21_V_per_m2": -2.55, "asymmetry": 0.12, "Vzz_axis": "at 53° to its shortest bond (to O)", "isotope": "67Zn", "quadrupole_coupling_size_MHz": 7.51, "highest_NQR_line_MHz": 2.25}, "O1": {"Vzz_1e21_V_per_m2": 5.78, "asymmetry": 0.57, "isotope": "17O", "quadrupole_coupling_size_MHz": 3.58, "highest_NQR_line_MHz": 1.02}, "O2": {"Vzz_1e21_V_per_m2": 6.14, "asymmetry": 0.42, "isotope": "17O", "quadrupole_coupling_size_MHz": 3.8, "highest_NQR_line_MHz": 1.1}}}, "structure": {"cell": {"a": 6.34, "b": 7.34, "c": 5.863}, "sites": [["Ba", "4a", 0.1419, 0.1114, 0], ["Zn", "4a", 0.0762, 0.633, 0.0057], ["O", "4a", 0.0027, 0.4168, 0.8245], ["O", "4a", 0.1166, 0.1587, 0.4446]], "relaxed_in": "r²SCAN", "starting_structure": "a calculated one from the Alexandria database"}, "ground_state": {"method": "r²SCAN", "program": "dft", "energy_above_hull_meV_per_atom": 79, "magnetic_order": "none"}, "notes_on_the_results": {"notes": ["Among the atoms of Zn, Vzz lies along 4 different directions.", "The remaining notes are on the crystal's structure and ground state.", "The crystal lies 79 meV per atom above another structure of this formula, a measured one (COD 1540010) in space group P3_121."]}, "run_times": {"this_property": ["r²SCAN single point with electric field gradients (16 atoms, 150 k-points): 33 s on 4 vCPUs (AMD EPYC)."]}}